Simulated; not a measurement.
{"formula": "Nb14FeIr", "space_group": "P4/mmm", "property": "magnetocrystalline anisotropy and orbital moments", "method": {"name": "r²SCAN with spin–orbit coupling, in the projected form, by second variation, summed by tetrahedra", "program": "dft", "known_error": "On 20 ferromagnetic metals in our tests, given their measured structures and orders, it had the measured easy direction for 16 and the anisotropy constant within a factor of two for 10, but another order can reverse its sign. r²SCAN has no unique form for spins that can tilt. On 60 random magnets with small cells, in the DFT code but with smearing, older PAW data and coarser k-meshes, the spin–orbit part in its multicollinear form, which we trust less, differed from the projected form's by a median of 21%, and had the other sign for 6. In the projected form, second variation came within 10% of self-consistent runs for 56 of the 58 of those that had both."}, "notes": ["With so heavy an element, second variation can be a third off a self-consistent result.", "The anisotropy is for 0 K, and includes the dipolar energy. We haven't tested the orbital moments against measurements.", "An element's sites are numbered as they come in the structure.", "The remaining notes are on the crystal's structure and ground state.", "r²SCAN puts the magnetic metals Cr, Fe and Co too low in energy beside many of their compounds, so one that has been made can seem unstable, most of all where that element is among its competing phases.", "r²SCAN can give a metal moments that are too large, or that the real one lacks, and can choose the wrong order."], "values": {"anisotropy_constant_MJ_per_m3": 0.025, "anisotropy_energy_meV_per_magnetic_atom": 0.043, "easy_axis": "c", "direction_is_clear_of_the_k_point_error": false, "orbital_moments_μB": {"spins along c": {"Nb2": -0.015, "Nb3": -0.002, "Nb4": -0.002, "Nb5": -0.007, "Fe": 0.061, "Ir": 0.004}, "spins along [110]": {"Nb2": -0.008, "Nb3": 0.002, "Nb4": -0.004, "Nb5": -0.005, "Fe": 0.063, "Ir": 0.013}}}, "structure": {"cell": {"a": 6.497, "c": 6.539}, "sites": [["Nb", "1a", 0, 0, 0], ["Nb", "1c", 0.5, 0.5, 0], ["Nb", "2e", 0, 0.5, 0.5], ["Nb", "2f", 0, 0.5, 0], ["Nb", "8r", 0.2492, 0.2492, 0.2547], ["Fe", "1b", 0, 0, 0.5], ["Ir", "1d", 0.5, 0.5, 0.5]], "relaxed_in": "r²SCAN", "starting_structure": "a calculated one from the Alexandria database"}, "ground_state": {"method": "r²SCAN", "program": "dft", "energy_above_hull_meV_per_atom": 29, "magnetic_order": "ferromagnetic"}, "notes_on_the_results": {"notes": ["Spin–orbit coupling is added to the collinear state by second variation. In r²SCAN the spin moments within atomic spheres are Nb1 0.09, Nb2 −0.12, Nb5 −0.11, Fe 2.32, Ir −0.04 μB.", "The easy axis comes out as c. Spins at right angles to it, along [110], cost 0.043 meV per magnetic atom more, so K = 0.0249 MJ/m³, to within about 0.0254 from the k-points and how they are summed. K is too near its error, so which direction is easier isn't settled.", "In meV per magnetic atom, the energy along [110] less that along c is made of +0.067 from spin–orbit coupling in second variation with smearing, −0.025 from removing the smearing and +0.001 from the dipolar fields between the atoms (without a sample's shape). Half the change in each element's spin–orbit energy is Nb −0.029, Fe +0.022, Ir +0.003. That splits what two elements cause together equally between them, and would add up to the first part if second order were exact. Here the shares add up to −0.004, which is far from it, so they are at best a rough guide to which element causes the anisotropy.", "Orbital moments are means over a site's atoms, projected on orthogonalised (Löwdin) atomic orbitals, in second variation, and positive where parallel to the atom's spin.", "The dipolar part is summed over the spin density of the run without spin–orbit coupling. It leaves out each atom's field on itself, taking an atom to be all the points that lie nearest to it.", "In its projected form, r²SCAN sees the spin density only along the direction that is being tested, so a tilt of the spins away from that direction has no exchange field.", "By the DFT code's own check, second variation's spin–orbit part may be off even in sign, through terms of higher order in the coupling or too coarse a k-mesh.", "The finest k-mesh has 1,024 points. The directions' energies are summed on it by tetrahedra, which have no smearing but converge more slowly with the k-mesh. The density, the spin and orbital moments and the elements' shares have a Gaussian smearing of 0.1 eV. The PAW data and the cutoff, of 627 eV, are the defaults of the DFT code."]}, "run_times": {"this_property": ["r²SCAN single point (16 atoms, 128 k-points, spin-polarised): 41 s on 4 vCPUs (Intel Xeon).", "NumPy and SciPy, dipolar sum over the spin density: 15 s on 4 vCPUs (Intel Xeon).", "r²SCAN single point with force-theorem magnetic anisotropy, continued from the converged state (16 atoms, 128 k-points, 1,024-point k-mesh for the non-self-consistent bands, spin-polarised): 6.0 min on 4 vCPUs (Intel Xeon).", "Together these used 28 vCPU-minutes."]}}